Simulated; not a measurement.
{"formula": "SrCu3S3", "space_group": "R-3", "property": "relaxed structure and formation energy", "method": {"name": "r²SCAN", "program": "dft", "known_error": "On compounds other than oxides and halides in our tests, it missed measured formation enthalpies by 0.06 eV per atom and volumes by 1.6% on average. Its competing phases and elements may have used any of our builds. Put on one zero, their energies agreed within 0.13 meV per atom in nine of ten, but about one magnetic run in fifty ended in another state."}, "notes": ["A learned potential took the relaxation's first steps, and DFT finished it. No distortion of lower symmetry was looked for, except any that an order of spins or orbitals brings, so the crystal may be unstable against one.", "The hull is built from a list of measured and predicted phases of these elements, in the same method. Most of those were relaxed by a learned potential and then loosely by DFT, which in a few left the potential's cell as it was.", "In our tests the cohesive energies of 22 transition metals missed by 0.4 eV per atom on average, and a compound carries its elements' errors in proportion.", "The states at the Fermi level are averaged over about 0.1 eV.", "The formation energy is relative to fcc Sr (ferromagnetic in r²SCAN, unlike the real metal; the moments lower that metal by about 8 meV per Sr atom), fcc Cu and orthorhombic S₈."], "structure": {"cell": {"a": 6.661, "c": 20.923}, "sites": [["Sr", "6c", 0, 0, 0.1666], ["Cu", "18f", 0.0001, 0.3327, 0.9575], ["S", "18f", 0.0006, 0.3326, 0.4065]], "relaxed_in": "r²SCAN", "before_relaxation": {"source": "a calculated one from the Alexandria database", "space_group": "R-3", "cell": {"a": 6.711, "c": 20.982}, "sites": [["Sr", "6c", 0, 0, 0.1665], ["Cu", "18f", 0.0004, 0.3328, 0.9577], ["S", "18f", 0.0006, 0.3327, 0.4068]]}}, "values": {"formation_energy_eV_per_atom": -0.856, "energy_above_hull_meV_per_atom": 39, "cohesive_energy_eV_per_atom": 4.05, "band_gap_eV": 0.0, "states_at_fermi_level_per_eV_per_atom": 0.59, "unenhanced_sommerfeld_coefficient_mJ_per_K2_per_mol_of_atoms": 1.4, "density_g_per_cm3": 4.64, "volume_Å3_per_atom": 19.14, "magnetic_order": "none", "dimensions_of_bonding": 3, "is_polar": false, "nearest_neighbours_Å": {"Cu–S": 2.31, "Sr–S": 2.96}, "neighbours": {"Sr": "6 S at 2.96 Å [SrS₆ octahedron, angles 81 to 99°]", "Cu": "4 S (2 at 2.31, 1 at 2.32 and 1 at 2.42 Å) and 3 Cu (2 at 2.84 and 1 at 2.85 Å) [CuS₄ tetrahedron, angles 106 to 113°]", "S": "4 Cu (2 at 2.31, 1 at 2.32 and 1 at 2.42 Å) and 2 Sr at 2.96 Å"}, "shortest_distances_of_other_pairs_Å": {"Sr–Cu": 3.41, "Sr–Sr": 3.85}, "lowest_mixture_of_other_formulas": [{"formula": "Cu3S2", "space_group": "P-42_1m", "share_of_atoms": 0.714, "formation_energy_eV_per_atom": -0.267, "structure_is_by_analogy": true}, {"formula": "SrS", "space_group": "Fm-3m", "share_of_atoms": 0.286, "formation_energy_eV_per_atom": -2.464, "structure_is_from": "the Materials Project"}], "energy_above_that_mixture_meV_per_atom": 39}, "notes_on_the_results": {"notes": ["Through its 6 S, Sr shares edges with 3 Sr and 6 Cu, and corners with 12 Cu. Through its 4 S, Cu shares edges with 2 Sr and 3 Cu, and corners with 4 Sr and 6 Cu (Cu–S–Cu 112 to 113°).", "Another structure of this formula, one from Alexandria in space group P6_3/m, lies 6 meV per atom above the crystal.", "No lower state came from starting with parallel or opposed spins."]}, "run_times": {"relaxation_and_ground_state": ["The learned potential PET-MAD, first guess at the structure, which DFT may not use (14 atoms): 17 s on 4 vCPUs (AMD EPYC).", "r²SCAN single point, 3 runs (14 atoms): from 11 s (162 k-points, light settings) to 18 s (50 k-points, spin-polarised) on 4 vCPUs (AMD EPYC), summing to 46 s.", "r²SCAN single point, 9 runs: from 9 s (14 atoms, 162 k-points, spin-polarised, light settings) to 37 s (28 atoms, 100 k-points, spin-polarised, light settings) on 16 vCPUs (AMD EPYC), summing to 2.7 min.", "r²SCAN relaxation (14 atoms, 196 k-points, 5 steps): 14 s on 16 vCPUs (AMD EPYC).", "r²SCAN single point with band energies (14 atoms, 196 k-points, bands at 138 k-points): 20 s on 16 vCPUs (AMD EPYC).", "Together these used 56 vCPU-minutes."]}}